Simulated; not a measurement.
{"formula": "Sr2Ag3AuAl4", "space_group": "P-4m2", "property": "optical response and colour of a metal", "method": {"name": "r²SCAN", "program": "dft", "known_error": "In our tests on 21 metals, its reflectance near 633 nm missed the measured one by 4 percentage points in the median, but by 19 to 28 in copper, TiN and AuAl₂, and in an earlier test by 38 in VN."}, "notes": ["The spectrum is that of independent particles, without local fields or spin–orbit coupling. The free electrons' damping isn't calculated, but taken as 0.1 eV. The transitions between bands are smeared by 0.1 eV, and their lifetimes, which would smooth peaks and dips, are left out.", "A reflectance is a flat surface's at normal incidence, and the colour is that of its mirror reflection in daylight. They and ε are means over polarisations. The film is free-standing and has that mean ε, and the sunlight is AM1.5G. The sphere is far smaller than the wavelength, and a value for a range is a mean over photon energy.", "r²SCAN puts the filled d bands of Ag too high, so any transitions from them begin too low, in a true metal by some tenths of an eV.", "The lowest plasmon is taken as the first energy at which ε₁ rises through zero with an ε₂ under 2, or under 5 if that zero is sharp. The strongest peak of energy loss can lie far higher. Over 8 eV ε₁ often grazes zero, so the plasmon can be many eV wide, and another zero could have counted. Its energy hasn't been tested against measurement."], "values": {"unscreened_plasma_energy_of_free_electrons_eV": 5.29, "least_unscreened_plasma_energy_over_polarisations_eV": 4.18, "polarisation_of_plasmon_and_onset": "across c", "lowest_plasmon_eV": 9.62, "interband_onset_eV": null, "reflectance_percent": {"450 nm": 63, "550 nm": 71, "633 nm": 71, "650 nm": 72}, "permittivity_at_633_nm": {"ε1": -13, "ε2": 14}, "interband_ε2": {"0.5 eV": 98, "0.75 eV": 43, "1 eV": 25, "1.25 eV": 23, "1.5 eV": 19, "2 eV": 13, "3 eV": 4.7, "5 eV": 4.6}, "plasmonic_quality_−ε1/ε2_at_633_nm": 0.98, "colour_CIELAB": {"L*": 87, "a*": -2, "b*": 5, "C*": 6}, "sunlight_absorbed_by_an_opaque_piece_percent": 28, "daylight_through_a_10_nm_film_percent": 33, "width_of_hyperbolic_range_eV": 0.0, "absorption_of_a_small_sphere_in_water_um2_per_um3": {"400 to 700 nm": 29, "700 to 1350 nm": 4.3}, "mean_interband_ε2_from_800_to_2500_nm": 35}, "structure": {"cell": {"a": 4.48, "c": 10.88}, "sites": [["Sr", "2g", 0, 0.5, 0.2481], ["Ag", "1a", 0, 0, 0], ["Ag", "2g", 0, 0.5, 0.6337], ["Au", "1b", 0.5, 0.5, 0], ["Al", "1c", 0.5, 0.5, 0.5], ["Al", "1d", 0, 0, 0.5], ["Al", "2g", 0, 0.5, 0.8783]], "relaxed_in": "r²SCAN", "starting_structure": "a calculated one from the Alexandria database"}, "ground_state": {"method": "r²SCAN", "program": "dft", "energy_above_hull_meV_per_atom": 56, "magnetic_order": "none"}, "notes_on_the_results": {"notes": ["The free electrons' plasma energy is 5.29 eV (5.8 across c and 4.2 along c). The plasmon is given for light polarised across c, where the crystal conducts best. With the transitions between bands, the lowest plasmon lies at 9.62 eV, where that polarisation's ε₁ rises through zero and ε₂, with the free electrons' part, is 1.4. By axis, the lowest plasmons are: none under 8 eV across c and 3.15 eV along c.", "Up to 8 eV, the mean ε₂ of the transitions between bands has a local peak of 5.9 at 3.7 eV. For light polarised across c, the ε₂ of the transitions between bands is already over 1 at 0.3 eV, the lowest energy that is looked at, so no onset is given. A clear window, in which it stays under 1 just above the plasmon, is looked for only where the plasmon lies under 5 eV.", "The absorption of a small sphere of it in water has no strong, clear peak between 0.5 and 5 eV, but rises to 91 μm² per μm³ by 5 eV. The sphere's plasmon needs ε₁ near −3.5 and a small ε₂.", "From 3.16 eV to 3.77 eV, ε₁ is negative for one polarisation and positive for another, and that is the widest of several such stretches. But to count as hyperbolic it has to be larger in size than ε₂ in both, and no such range is 0.05 eV wide. Within that stretch it comes nearest at 3.32 eV, where ε is −3.9 + 4.6i across c and 2.2 + 4.2i along c."]}, "run_times": {"this_property": ["r²SCAN single point with independent-particle optics (10 atoms, 294 k-points, 147-point k-mesh for the optics, 130 bands, k·p interpolation between the k-points): 1.7 min on 4 vCPUs (Intel Xeon)."]}}